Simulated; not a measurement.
{"formula": "Ca3Zn4Si4", "space_group": "Immm", "property": "orbital make-up of the electronic states", "method": {"name": "r²SCAN, with Löwdin's projections of the states", "program": "our DFT code", "known_error": "In our tests on 61 crystals, our DFT code and VASP agreed within 0.05 eV on a centre and 1 point on a share nine times in ten, but another choice of orbitals often changes a share by 10 to 60% of itself, and typically moves a centre by 0.1 eV, or by 0.3 for an early metal's d and 0.7 for a metal's p."}, "notes": ["Our DFT code projects the states on free atoms' orbitals, made orthogonal by Löwdin's method, and our own script averages over energy, so counts and shares are approximate.", "A shell's centre is the mean energy of the middle 80% of its filled states, over all its element's atoms, and its marks are the means around their 10% and 90% points. Its count includes its share of the bonds, so a formally empty shell has one too.", "In our tests against measurement (in arXiv:1505.05245 and arXiv:2007.11150), r²SCAN put the d states of Zn and Cd 1.6 to 3.2 eV too high.", "Energies are from the Fermi level, and states are counted down to −17 eV. A shell may have gaps between its marks, so its centre is a mean and needn't be a level. Weight in a distant band can pull a mark far out, and the centre too.", "Densities of states are of both spins, and are converged to about 5%, except beside narrow peaks and in dips. Those at the Fermi level are averaged over about 0.1 eV, so beside a steep edge they take in its tail.", "The rest of the states lies in shells that aren't named, such as most elements' outer s, or in no orbital, as between the atoms. Most metals' empty p shells aren't projected on, so their neighbours' counts and shares take in part of that weight.", "The empty d shell of Ca is projected on for the shares, and not for the counts.", "The d shell of Ca is wide enough to take in part of the neighbours' states, so its weight at the Fermi level can be too high."], "structure": {"cell": {"a": 4.149, "b": 4.206, "c": 24.574}, "sites": [["Ca", "2a", 0, 0, 0], ["Ca", "4j", 0.5, 0, 0.1468], ["Zn", "4i", 0, 0, 0.2504], ["Zn", "4j", 0.5, 0, 0.4055], ["Si", "4i", 0, 0, 0.4523], ["Si", "4j", 0.5, 0, 0.3084]], "relaxed_in": "r²SCAN", "starting_structure": "a calculated one from the Open Quantum Materials Database"}, "values": {"filled_shells": {"Zn 3d": {"electrons_per_atom": 9.9, "centre_eV": -7.89, "lower_mark_eV": -8.3, "upper_mark_eV": -7.5}, "Si 3p": {"electrons_per_atom": 4.0, "centre_eV": -2.93, "lower_mark_eV": -6.5, "upper_mark_eV": -1.0}}, "states_at_the_fermi_level_per_eV_per_atom": 0.24, "mean_states_per_eV_per_atom_in_ranges_from_the_fermi_level": {"−1.5 to 0 eV": 0.32, "−0.3 to 0 eV": 0.21, "0 to 0.3 eV": 0.28, "0 to 1.5 eV": 0.25}, "shares_at_the_fermi_level_percent": {"Ca 3d": 38, "Si 3p": 33, "Zn 3d": 1, "the rest": 28}, "states_at_the_fermi_level_per_eV_per_atom_of_its_element": {"Ca 3d": 0.33, "Zn 3d": 0.009, "Si 3p": 0.21}}, "ground_state": {"method": "r²SCAN", "program": "our DFT code", "energy_above_hull_meV_per_atom": 3, "magnetic_order": "none"}, "notes_on_the_results": {"notes": ["Within 1.5 eV of the Fermi level the density of states, per eV and atom and averaged over about 0.1 eV, is highest (0.49) at −1.35 eV. Within 1.5 eV of the Fermi level it is lowest (0.20) at −0.15 eV."]}, "run_times": {"this_property": ["Our DFT code, r²SCAN single point with density of states, 2 runs (11 atoms, 9×9×9 k-mesh, 16×16×16 k-mesh for the density of states): 46 to 50 s each on 16 vCPUs (AMD EPYC).", "Of these, the runs added for the analysis of the shells (methods run: r²SCAN) used 12 vCPU-minutes.", "Of these, the runs added for the analysis of the Fermi level (methods run: r²SCAN) used 13 vCPU-minutes.", "A calculation may also rest on runs that weren't added for it."]}}